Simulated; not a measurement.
{"formula": "VO", "space_group": "Pmmn", "property": "the band gap in LAK, TASK, mTASK or HLE17, semilocal stand-ins for a hybrid", "method": {"name": "a meta-GGA made for gaps, starting from the crystal as relaxed in r²SCAN+U (U = 1 eV on V)", "program": "VASP 6.6.1", "settings": {"functional": "LAK"}, "run_in": "LAK", "in_general": "Each meta-GGA is self-consistent on the ground state's structure and magnetic order, without spin–orbit coupling. In our tests against measured gaps, mean errors for s–p semiconductors and wide-gap insulators were: TASK +0.1 and −0.5 eV, mTASK +0.4 and +0.5, LAK −0.2 and −2.4, HLE17 −0.3 and −1.7, and r²SCAN −0.6 and −2.5. All were low for oxides with empty d shells, and TASK averaged −0.7 in oxides and fluorides. VASP gives the levels, and our own scripts find the band edges. Any check in GPAW calls Libxc through a wrapper of our own for LAK and HLE17, and makes some of its PAW files afresh.", "caveats": ["Real VO has many of both its V and its O sites empty. This is the ideal structure, with none empty."]}, "values": {"band_gap_in_LAK_in_eV": 1.98, "excess_of_the_least_direct_gap_over_the_band_gap_in_LAK_in_eV": 0.26}, "structure": {"origin_choice": 2, "cell": {"a": 3.149, "b": 4.299, "c": 2.958}, "sites": [["V", "2a", 0.25, 0.25, 0.2146], ["O", "2b", 0.25, 0.75, 0.2819]], "relaxed_in": "r²SCAN+U (U = 1 eV on V)", "starting_structure": "a calculated one from the Materials Project"}, "notes_on_the_results": {"notes": ["Band gap in LAK, by VASP, on the structure and in the magnetic order that r²SCAN+U gave: 1.98 eV, indirect. The least direct gap is 2.24 eV. That is in the zone of the magnetic cell, which is twice as large as the crystal's primitive cell and folds its bands.", "Band gap in r²SCAN+U itself, by our DFT code in the ground state: 2.28 eV, indirect.", "Moments within atomic spheres in LAK: V 2.13 μB (r²SCAN+U has 2.17)."]}, "run_times": {"this_calculation": ["VASP, LAK ground state and band-edge search, including its r²SCAN start (8 atoms, 120 k-points, spin-polarised): 6.0 min on 16 vCPUs (AMD EPYC)."]}}